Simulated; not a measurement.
{"property": "capture of carriers at a defect's level", "host": "monoclinic ZrO₂", "formula": "ZrO2", "space_group": "P2_1/c", "defect": "Ni on a site of Zr", "symbol": "Ni_Zr", "level": "(+1/0)", "series": ["Capture at the levels of Ni_Zr in monoclinic ZrO₂", "Capture at the (+1/0) level of Ni_Zr in monoclinic ZrO₂, alone and with a neighbouring defect", "Capture at the (+1/0) level of defects on a site of Zr in monoclinic ZrO₂", "Capture at the (+1/0) level of Ni on a cation's site, in several hosts"], "method": "Every value is calculated by DFT, and not measured, in our plane-wave PAW DFT code. Each is under its method's name: the screened hybrid HSE06; DD-r²SCAN, which is r²SCAN with a share of 1/ε∞ = 0.206 of unscreened exact exchange; the middle-range hybrid HISS; or plain r²SCAN, whose gap is too narrow. The cell has 144 sites, on r²SCAN's lattice, with one mean-value k-point and smooth cutoffs centred on 510 eV (HSE06 and HISS) and 540 eV (DD-r²SCAN and r²SCAN). Each charge's start came from a search of many sites, shapes and spins in r²SCAN and HSE06. HSE06 relaxed those starts. To find two states that a downhill path joins, one charge's structure is then given the other charge and relaxed. Each method relaxed both states at those spins, and followed each along the line through the minima, with closed shells kept unpolarised. Lower electronic states were searched for at both minima's structures, and not at the other points. The points take a looser SCF tolerance than the default, which moved a test's energy by under 0.2 meV. Where the carrier leaves its orbital on the defect, the difference of the two curves is extended as a straight line. Levels have Kumagai and Oba's correction (Phys. Rev. B 89, 195205), and count from that method's own band edges. The ions beyond the cell are added, as a second vibration that a point charge displaces, to the relaxation energies, Huang–Rhys factors, light, barriers and cross-sections. Cross-sections follow Alkauskas, Yan and Van de Walle (Phys. Rev. B 90, 075202), on each method's anharmonic curves. All take HSE06's electron–phonon coupling with the bands within 26 meV of the edge, uncorrected for the cell's charge, and a point charge's Sommerfeld factor at HSE06's harmonic mean mass. That analysis is by our own code. There is no spin–orbit coupling, dispersion term, vibrational entropy or narrowing of the gap by vibrations.", "lab_check": {"result": "This kind missed most of the marks that were set before it was compared with measurements. Only its levels passed. The figures are HSE06's, mostly for Si, Ge and GaN, and no gate oxide or silicon nitride was checked.", "levels": "Passed in HSE06 and DD-r²SCAN, and missed in the other two. 55 of 57 were found, and missed by 0.13 eV on average (10% of the gap), and by up to 0.67. DD-r²SCAN's missed by 0.13, HISS's by 0.18 and r²SCAN's by 0.28. Differences within a host missed by 0.14 eV, which is 90% of their mean size, though those over 0.2 eV had the right sign in 93% of pairs. The only three in oxides (Ga₂O₃ and ZnO) were all about 0.4 eV too shallow (34 to 71% of their depth). HSE06's gaps of GaN and AlN are 8% too narrow, and the other hybrids' 5 to 16% too wide. Oxides' gaps may be further off.", "relaxation_energies": "Missed. 20 were too large by 0.17 eV on average (53% of the measured mean), as an offset and not a factor, and the other hybrids' were larger still. In GaN about 0.07 eV of that comes from how the measured ones are defined. Changes within a host were good to 28%, and those over 0.1 eV had the right sign in 96% of pairs. Ten phonon energies were 37% too low, largely as they leave out the ions beyond the cell.", "light": "Missed. All 16 energies were too low, by 0.45 eV on average (17%; DD-r²SCAN's missed by 12% and HISS's by 11%) and by up to 1.3 in ZnO, though changes over 0.2 eV within a host all had the right sign. Ten widths in GaN were within 11% on average, but their order was unreliable.", "cross_sections": "Missed badly. 30 of 44 got a value. The 16 that release under three times their relaxation energy were off by a median factor of 10, and by up to 10⁵. The other 14 were off by a median factor of about 6,000, and by up to 10¹⁰ or more, nearly all too low, as were all 7 at attractive centres.", "barriers": "Missed. The cross-sections' own had a value for only 11, which missed by 0.02 eV on average, or as much as their size. Of the 16 classical barriers on the curves, 8 were under 0.1 eV, and the rest were 0.12 to 2.3 eV. So a high barrier or a small cross-section here doesn't show that the real capture is slow."}, "known_error": "A random sample, of 69 levels of 25 defects, was repeated in HSE06 in a cell about twice as large, at one k-point. In gaps over 2 eV the levels moved by 0.3% of the gap on average, the relaxation energies by 1.5% of their mean and the barriers by 5% of theirs. In narrower gaps those were 1.3%, 7% and 27%, the last mostly in a few cases. Cross-sections typically moved under twofold, but at worst by over 10⁵ (in Ge). By the later, fuller set of those repeats, about one in nine distances between the minima, and one in seven Huang–Rhys factors, moved by 10% or more. Searching 26 crossings in all coordinates changed their barriers by about 20% of their mean, and lowered 5 by over 0.1 eV. In a small cell, VASP's HSE06 repeated 172 sums of the two relaxation energies to 0.3% of their mean in the wider gaps, and to 0.5% in the narrower. In one more it ended in another electronic state, and was 55% higher. A barrier that rests on an extended curve is rough. Searching 47 defects again, with three times the random moves, found a state that was over 0.1 eV lower at 5 of their 154 stable charges (3%), all in oxides.", "definitions": "Q is the mass-weighted distance along the straight line from the higher charge's minimum (x = 0) to the lower's (x = 1). A charge's relaxation energy is its energy at the other's structure above its own minimum. Its phonon energy is from the cell's curvature along Q about that minimum, and its Huang–Rhys factor counts the phonons in its relaxation. A barrier on the curves is the least classical energy at which the two states meet, with the carrier at its band's edge. Tunnelling or a crossing off the line can make a real activation energy far lower, and a repulsive centre's field adds to it. Marcus's is (released − λ)²/4λ, for the mean relaxation energy λ, where the two are within twofold. A capture is inverted if it releases more than the final charge's relaxation energy. Light's energies are vertical ones, between the level and that band's edge. They're given where they lie in the gap and both charges keep the carrier on the defect, and don't show that it glows. A width is at half height, for a Gaussian. It takes one vibration along the line for all those in the cell, and so is narrower than they would give wherever soft and stiff ones both take part. A cross-section is for direct capture by many phonons alone, into one final structure, and is the coefficient over √(3kT/m), with the density-of-states mass. It leaves out capture through excited or hydrogen-like states, other vibrations, Auger capture and light, so a real one can be far larger. The carrier is taken to be in its band, though many oxides trap holes by themselves. A host's atom between the sites, with an empty site beside it, has sometimes just swung aside by about 1 Å, with its bonds whole. A small v is a vacancy.", "notes_with_values_in_HSE06_unless_they_name_another_method": ["In this host HSE06 traps a hole with no defect, about 0.18 eV from its band's edge. So a defect binds one only by as much as its level is deeper than that.", "Some of these results are doubtful; see the notes after them."], "band_gap_eV": {"HSE06": 5.29, "DD-r²SCAN": 6.01, "HISS": 6.14, "r²SCAN": 4.15}, "level_above_valence_band_eV": {"HSE06": 0.69, "DD-r²SCAN": 0.87, "HISS": 0.84, "r²SCAN": 0.6}, "distance_between_the_minima_u½Å": {"HSE06": 2.02, "DD-r²SCAN": 2.02, "HISS": 2.08, "r²SCAN": 1.74}, "longest_move_of_an_atom_Å": {"HSE06": 0.28, "DD-r²SCAN": 0.27, "HISS": 0.28, "r²SCAN": 0.22}, "part_of_each_relaxation_energy_from_ions_beyond_the_cell_eV": 0.27, "states": [{"charge": 1, "net_spin_μB": 1, "structure_in_HSE06": "One Ni lies 0.40 Å from a 7-fold site of Zr, with 6 O at 1.84 to 2.05 Å.", "relaxation_energy_eV": {"HSE06": 1.04, "DD-r²SCAN": 0.96, "HISS": 1.13, "r²SCAN": 0.82}, "phonon_energy_meV": {"HSE06": 47, "DD-r²SCAN": 48, "HISS": 50, "r²SCAN": 45}, "Huang_Rhys_factor": {"HSE06": 19.0, "DD-r²SCAN": 18.0, "HISS": 20.0, "r²SCAN": 15.0}}, {"charge": 0, "net_spin_μB": 2, "structure_in_HSE06": "One Ni lies 0.39 Å from a 7-fold site of Zr, with 6 O at 1.86 to 2.19 Å.", "relaxation_energy_eV": {"HSE06": 1.23, "DD-r²SCAN": 1.29, "HISS": 1.38, "r²SCAN": 0.96}, "phonon_energy_meV": {"HSE06": 42, "DD-r²SCAN": 44, "HISS": 44, "r²SCAN": 42}, "Huang_Rhys_factor": {"HSE06": 26.0, "DD-r²SCAN": 26.0, "HISS": 28.0, "r²SCAN": 20.0}}], "electron_capture": {"reaction": "Ni_Zr(+1) + e⁻ → Ni_Zr(0)", "centre": "attractive", "energy_released_eV": {"HSE06": 4.6, "DD-r²SCAN": 5.14, "HISS": 5.3, "r²SCAN": 3.56}, "barrier_rests_on_an_extended_curve_in": "HSE06, DD-r²SCAN, HISS and r²SCAN", "barrier_on_the_curves_eV": {"HSE06": "over 2.5", "DD-r²SCAN": "over 2.5", "HISS": "over 2.5"}, "Marcus's_barrier_eV": {"HSE06": "over 2.5", "DD-r²SCAN": "over 2.5", "HISS": "over 2.5", "r²SCAN": 2.0}, "emitted_light_eV": {"HSE06": 3.37, "DD-r²SCAN": 3.85, "HISS": 3.92, "r²SCAN": 2.6}, "its_width_at_0_K_eV": {"HSE06": 0.62, "DD-r²SCAN": 0.64, "HISS": 0.66, "r²SCAN": 0.56}, "doubts_on_the_cross_section": "In HSE06 the capture releases over three times its relaxation energy, where one vibration gives far too little, and other routes usually take over. An attractive centre often captures much faster through its hydrogen-like states.", "direct_multiphonon_cross_section_at_300_K_cm²": {"HSE06": "under 1e-24", "DD-r²SCAN": "under 1e-24", "HISS": "under 1e-24", "r²SCAN": "under 1e-24"}, "in_HSE06": {"coupling_eV_per_u½Å": 0.025, "coupling_taken_at": "Ni_Zr(+1)", "Sommerfeld_factor_at_300_K": 9.7}}, "hole_capture": {"reaction": "Ni_Zr(0) + h⁺ → Ni_Zr(+1)", "centre": "neutral", "energy_released_eV": {"HSE06": 0.69, "DD-r²SCAN": 0.87, "HISS": 0.84, "r²SCAN": 0.6}, "barrier_rests_on_an_extended_curve_in": "DD-r²SCAN", "barrier_on_the_curves_eV": {"HSE06": 0.04, "DD-r²SCAN": 0.01, "HISS": 0.03, "r²SCAN": 0.02}, "Marcus's_barrier_eV": {"HSE06": 0.04, "DD-r²SCAN": 0.01, "HISS": 0.03, "r²SCAN": 0.02}, "absorbed_light_that_frees_the_carrier_eV": {"HSE06": 1.92, "DD-r²SCAN": 2.16, "HISS": 2.22, "r²SCAN": 1.56}, "direct_multiphonon_cross_section_at_300_K_cm²": {"HSE06": 2.5e-16, "DD-r²SCAN": 7.1e-16, "HISS": 4.1e-16, "r²SCAN": 4.3e-16}, "its_range_among_the_hybrids_in_decades": 0.5, "in_HSE06": {"coupling_eV_per_u½Å": 0.0075, "coupling_taken_at": "Ni_Zr(+1)", "Sommerfeld_factor_at_300_K": 1.0, "coefficient_at_300_K_cm³_per_s": 1.6e-09, "cross_section_cm²": {"150 K": 3.1e-16, "450 K": 2.2e-16}, "its_activation_energy_near_300_K_eV": -0.01}}, "agreement_between_methods": {"the_level_lies": {"in the gap's lower half": "HSE06, DD-r²SCAN, HISS and r²SCAN"}, "the_lower_barrier_on_the_curves_is": {"the hole's": "HSE06, DD-r²SCAN, HISS and r²SCAN"}, "the_electron's_capture_is": {"inverted": "HSE06, DD-r²SCAN, HISS and r²SCAN"}, "the_hole's_capture_is": {"not inverted": "HSE06, DD-r²SCAN, HISS and r²SCAN"}, "range_of_λ_among_the_hybrids_as_percent_of_its_mean": 11}, "atoms_in_HSE06": {"orbital_that_takes_the_carrier": "By Löwdin's projections at x = 0.5 and one k-point, which can make like atoms differ, it has 58% on Ni1 (mostly d), 14% on O3 (mostly p) and 8% on O4 (mostly p), and 1% on the half of the atoms that is furthest from the defect.", "bonds_and_near_distances_that_change_most_Å_from_+1_to_0": ["O4–Ni1 1.929 → 2.185", "O3–Ni1 1.868 → 2.096", "Zr4–O4 2.470 → 2.248", "O4–Zr2 2.425 → 2.278", "Zr1–O3 2.325 → 2.217", "O6–Zr3 2.528 → 2.426"], "columns": "atom | place at x = 0, in Å from the defect's middle | move to x = 1, in Å | moments at x = 0 and 1, in μB | Bader charges likewise", "nearest_atoms": ["Ni1 | 0.00 0.00 0.00 | -0.02 -0.01 0.01 | -0.03 1.01 | 1.62 1.53", "O1 | -0.68 -0.78 -1.52 | -0.04 -0.05 0.03 | 0.02 -0.05 | -1.11 -1.18", "O2 | -1.61 0.92 0.00 | -0.03 0.01 0.01 | 0.04 -0.03 | -1.14 -1.21", "O3 | 1.00 1.30 -0.90 | 0.16 0.13 -0.06 | -0.01 0.07 | -1.20 -1.34", "O4 | -0.97 -1.36 0.95 | -0.15 -0.21 0.11 | 0.87 0.90 | -0.68 -0.76", "O5 | 1.47 -1.19 -0.50 | 0.03 -0.01 -0.03 | 0.02 -0.03 | -1.23 -1.29", "O6 | 0.72 1.06 1.60 | 0.00 0.07 0.03 | 0.01 -0.01 | -1.24 -1.31", "Zr1 | 2.23 2.35 0.78 | 0.01 0.01 -0.03 | 0.00 0.00 | 2.73 2.73", "Zr2 | -0.32 -2.37 3.06 | -0.03 -0.01 -0.01 | 0.00 0.01 | 2.72 2.72", "Zr3 | -0.42 2.84 2.98 | 0.02 -0.02 -0.02 | 0.00 0.00 | 2.72 2.72", "Zr4 | -2.95 -2.83 0.74 | 0.00 -0.01 0.02 | 0.00 0.01 | 2.72 2.72", "O7 | 1.58 3.83 -0.65 | 0.01 0.09 0.02 | 0.00 0.00 | -1.39 -1.39"]}, "curves_in_HSE06": {"columns": "x | Q in u½Å | the cell's energy in eV above its own minimum, of Ni_Zr(+1) | of Ni_Zr(0). Brackets mark a point that the curve leaves out, as one charge's electrons are changing their state there or before it, and a dash one that wasn't obtained.", "points": ["-1.27 | -2.57 | 2.651 | –", "-0.99 | -2.00 | 1.443 | –", "-0.69 | -1.40 | 0.638 | –", "-0.38 | -0.76 | 0.172 | (1.732)", "0.00 | 0.00 | 0.000 | 0.957", "0.25 | 0.50 | 0.063 | 0.523", "0.50 | 1.01 | 0.236 | 0.227", "0.75 | 1.51 | 0.485 | 0.056", "1.00 | 2.02 | 0.770 | 0.000", "1.40 | 2.81 | (0.876) | 0.134", "1.84 | 3.70 | (1.310) | 0.597", "2.28 | 4.60 | (2.081) | 1.402", "2.75 | 5.54 | (3.245) | 2.602"]}, "host_crystal": {"primitive_cell_Å": ["5.1534 0.0000 -0.0098", "0.0000 5.2249 0.0000", "-0.8617 0.0000 5.2606"], "supercell_matrix": [[-1, -2, -1], [1, -2, 1], [-2, 1, 1]], "nearest_image_Å": 12.5, "means_over_directions_in_r²SCAN": {"optical_permittivity": 4.86, "static_permittivity": 20.1, "mean_longitudinal_optical_phonon_meV": 87}, "masses_of_one_band_and_valley_in_HSE06": {"electron": {"density_of_states": 3.1, "harmonic_mean": 1.4}, "hole": {"density_of_states": 3.3, "harmonic_mean": 2.6}}}, "notes_on_the_results": {"notes_with_values_in_HSE06_unless_they_name_another_method": ["The search for starts, in HSE06 or r²SCAN, met a state well under its own lowest Ni_Zr(+1), at this charge or another, in which the host had rearranged further or another defect had formed. That state wasn't taken as a start.", "At the other charge's structure Ni_Zr(+1) has a lower electronic state than the one whose values are given: by 0.05 eV in HISS (net spin 1 μB).", "The search for starts, in HSE06 or r²SCAN, met a state a little under its own lowest Ni_Zr(0), at this charge or another, in which the host had rearranged further or another defect had formed. That state wasn't taken as a start.", "In r²SCAN the search's lowest Ni_Zr(0) had a net spin of 0 μB, but that method's values here are at HSE06's spin.", "At the other charge's structure Ni_Zr(0) has a lower electronic state than the one whose values are given: by 0.54 eV in r²SCAN (net spin 0 μB).", "In DD-r²SCAN the curves leave out one or more points at or between the minima, from where the energy or slope breaks from their trend, so barriers beyond that are less sure.", "With no defect, this host traps two holes in HSE06 as an O–O bond, and this level is little deeper than that, if at all. "]}, "run_times": ["HSE06 relaxation and search for lower electronic states in our DFT code, 3 runs (144 atoms): 46 to 51 s each on one H100.", "HSE06 in our DFT code: both charges' relaxations, the points of both curves, and the searches for lower electronic states (144 atoms): 390 s on one H100.", "HSE06 relaxation of the perfect supercell, and band edges in the primitive cell, in our DFT code (144 atoms): 16 s on one H200.", "HSE06 electron–phonon couplings with the band edges in our DFT code (144 atoms): 102 s on one H100.", "DD-r²SCAN in our DFT code: both charges' relaxations, the points of both curves, and the searches for lower electronic states (144 atoms): 504 s on one H100.", "DD-r²SCAN relaxation of the perfect supercell, and band edges in the primitive cell, in our DFT code (144 atoms): 24 s on one H200.", "HISS in our DFT code: both charges' relaxations, the points of both curves, and the searches for lower electronic states (144 atoms): 531 s on one H100.", "HISS relaxation of the perfect supercell, and band edges in the primitive cell, in our DFT code (144 atoms): 33 s on one H200.", "r²SCAN in our DFT code: both charges' relaxations, the points of both curves, and the searches for lower electronic states (144 atoms): 1,316 s on 32 vCPUs (AMD EPYC 9755).", "r²SCAN relaxation of the perfect supercell, and band edges in the primitive cell, in our DFT code (144 atoms): 12 s on 32 vCPUs (AMD EPYC)."]}